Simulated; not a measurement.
{"property": "segregation of a dopant, solute or vacancy to a planar fault", "host": "Rh", "host_structure": "fcc", "fault": "coherent twin boundary on (1 1 1)", "guest": "Si on a site of Rh", "series": ["Guests on sites of Rh at the coherent twin boundary on (1 1 1) in fcc Rh"], "definition": "A segregation energy is that of the cell with the guest at a site, less that with it at the reference, 8.8 Å from the fault's middle. A negative one means that the fault binds the guest.", "method": "r²SCAN, with plane waves and PAW, in a fixed periodic cell of 192 sites, in which the faults lie 18 Å apart and the guest 9.3 Å from its images. The learned potential PET-MAD, which knows no charge, relaxed 15 starts, with the guest or its neighbours pushed off each site. r²SCAN relaxed every atom, from each ideal site, keeping each start's symmetry. The plane waves faded out smoothly about a cutoff of 450 eV, with Gaussian smearing of 0.2 eV, and energies are taken to zero width. It was relaxed on 4×4×1 k-points, and its energy is on 7×7×2. The DFT code's search for lower electronic states ran on each final structure, on the coarser mesh, and included magnetic ones. PBEsol and RPBE repeated the main sites as single points on r²SCAN's structures, at 360 and 360 eV. The structures were scaled by 0.995 for PBEsol and 1.014 for RPBE, which brings the pure host to that functional's own volume. There is no spin–orbit coupling, and no vibration or temperature. Neighbours are listed out to 3.28 Å, or to 1.22 times the nearest one's distance if that is more.", "known_errors": "No segregation energy has been checked directly. The changes that they imply in an intrinsic fault's energy missed their check against four measured alloys of Cu and Ag, with 5 to 10% of solute: all fell, as measured, but the median error was 75% (8 mJ/m²), and the three of Cu fell too far. Wider or longer cells, or denser k-meshes, moved the energies of ten substitutional solutes in nonmagnetic elemental metals by 0.005 eV (5%) on average, and at most by 0.02. Larger cells weren't tried in compounds. A search with three times the starts and no symmetry changed one of 13 cases drawn at random, none of them an interstitial, by over 0.01 eV. That was Ni in TiN, by 0.06, which can leave its site in several directions. A metal's expansion is an estimate, corrected by the finer mesh's stress and a guessed stiffness, and can differ by 0.05 Å from its relaxed structure's.", "segregation_energy_on_the_site_nearest_the_fault's_middle_eV": {"r2SCAN": -0.057, "PBEsol": -0.069, "RPBE": -0.057}, "agreement": "The methods agree on the sign. They span 0.012, or 20% of their mean size.", "lowest_site_near_the_fault": {"height_ang": -2.2, "segregation_energy_eV": {"r2SCAN": -0.073, "PBEsol": -0.066, "RPBE": -0.06}}, "sites": [{"height_ang": 0.0, "segregation_energy_eV": {"r2SCAN": -0.057, "PBEsol": -0.069, "RPBE": -0.057}, "r2SCAN": {"without_the_guest": {"stacking": "hexagonal", "neighbours_ang": "6 Rh at 2.688, 6 Rh at 2.693", "bader_charge_e": -0.01}, "neighbours_ang": "12 Rh at 2.658", "move_off_the_site_ang": 0.0, "bader_charge_e": 0.65, "segregation_on_the_coarser_mesh_eV": -0.068}}, {"height_ang": -2.2, "segregation_energy_eV": {"r2SCAN": -0.073, "PBEsol": -0.066, "RPBE": -0.06}, "r2SCAN": {"without_the_guest": {"stacking": "cubic", "neighbours_ang": "3 Rh at 2.682, 6 Rh at 2.688, 3 Rh at 2.693", "bader_charge_e": 0.01}, "neighbours_ang": "9 Rh at 2.652, 3 Rh at 2.668", "move_off_the_site_ang": 0.02, "bader_charge_e": 0.68, "segregation_on_the_coarser_mesh_eV": -0.101}}, {"height_ang": -4.39, "segregation_energy_eV": {"r2SCAN": -0.005}, "r2SCAN": {"without_the_guest": {"stacking": "cubic", "neighbours_ang": "3 Rh at 2.682, 9 Rh at 2.688", "bader_charge_e": 0.0}, "neighbours_ang": "9 Rh at 2.655, 3 Rh at 2.661", "move_off_the_site_ang": 0.0, "bader_charge_e": 0.66, "segregation_on_the_coarser_mesh_eV": -0.013}}, {"height_ang": -6.58, "segregation_energy_eV": {"r2SCAN": 0.004}, "r2SCAN": {"without_the_guest": {"stacking": "cubic", "neighbours_ang": "12 Rh at 2.688", "bader_charge_e": 0.0}, "neighbours_ang": "6 Rh at 2.654, 3 Rh at 2.659, 3 Rh at 2.667", "move_off_the_site_ang": 0.0, "bader_charge_e": 0.66, "segregation_on_the_coarser_mesh_eV": 0.001}}, {"height_ang": -8.78, "role": "the reference", "stands_at_eV": 0.0, "r2SCAN": {"without_the_guest": {"stacking": "cubic", "neighbours_ang": "12 Rh at 2.688", "bader_charge_e": 0.0}, "neighbours_ang": "6 Rh at 2.654, 6 Rh at 2.662", "move_off_the_site_ang": 0.0, "bader_charge_e": 0.66}}], "change_in_the_fault's_energy_for_each_percent_of_those_sites_mJ_per_m2": {"about": "It's an estimate for dilute guests spread at random, with no segregation. One part sums the energies on the 5 atomic planes of Rh nearest the fault, and is uncertain by about 0.6, from the reference alone. The other is from the fault's own stress, as each per cent changes the lattice by −0.042%, taken as alike along all axes.", "r2SCAN": -5.2, "its_parts": {"from_the_sites": -5.5, "from_the_lattice": 0.3}}, "relaxation_volume_at_the_reference_from_the_cell's_pressure_r2SCAN_ang3": -1.8, "clean_fault_r2SCAN": {"energy_mJ_per_m2": 118, "expansion_along_the_normal_ang": 0.0, "volume_for_each_site_ang3": 13.73}, "perfect_crystal_r2SCAN": {"space_group": "Fm-3m (225)", "unstrained_cell_to_which_the_indices_refer": {"a_ang": 3.801, "b_ang": 3.801, "c_ang": 3.801, "alpha": 90.0, "beta": 90.0, "gamma": 90.0}, "bulk_modulus_at_fixed_shape_and_sites_GPa": 281}, "structures_r2SCAN": {"about": "The atoms are those nearest the guest, in Å from it, with z along the fault's normal.", "cell_ang": [[8.063, -4.655, 0.0], [0.0, 9.311, 0.0], [0.0, 0.0, 35.118]], "at_a_height_of_0.0_ang": ["Si 0.000 0.000 0.000", "Rh -1.329 0.767 -2.171", "Rh 1.320 2.308 0.000", "Rh -1.329 0.767 2.171", "Rh 0.000 -1.534 -2.171", "Rh 2.658 -0.011 0.000", "Rh 0.000 -1.534 2.171", "Rh 1.329 0.767 -2.171", "Rh 1.329 0.767 2.171", "Rh -1.339 -2.297 0.000", "Rh 1.339 -2.297 0.000", "Rh -2.658 -0.011 0.000", "Rh -1.320 2.308 0.000", "Rh -2.692 -1.554 -2.202", "Rh -2.692 -1.554 2.202", "Rh 2.692 -1.554 -2.202", "Rh 2.692 -1.554 2.202", "Rh 0.000 3.109 -2.202", "Rh 0.000 3.109 2.202", "Rh -1.342 -0.775 -4.378", "Rh -1.342 -0.775 4.378", "Rh 0.000 1.550 -4.378", "Rh 0.000 1.550 4.378", "Rh 1.342 -0.775 -4.378", "Rh 1.342 -0.775 4.378", "Rh 4.030 2.327 0.000", "Rh 4.029 0.778 -2.195", "Rh 4.029 0.778 2.195", "Rh -2.688 3.100 -2.195", "Rh 0.000 -4.653 0.000"], "at_the_reference": ["Si 0.000 0.000 0.000", "Rh 1.327 2.299 0.000", "Rh 2.654 0.000 0.000", "Rh -1.327 -2.299 0.000", "Rh 1.327 -2.299 0.000", "Rh -2.654 0.000 0.000", "Rh -1.327 2.299 0.000", "Rh 1.330 0.768 -2.174", "Rh -1.330 -0.768 2.174", "Rh 1.330 -0.768 2.174", "Rh 0.000 -1.536 -2.174", "Rh 0.000 1.536 2.174", "Rh -1.330 0.768 -2.174", "Rh 2.691 1.553 2.194", "Rh -2.691 -1.553 -2.194", "Rh 0.000 -3.107 2.194", "Rh 2.691 -1.553 -2.194", "Rh -2.691 1.553 2.194", "Rh 0.000 3.107 -2.194", "Rh 1.342 0.775 4.387", "Rh -1.342 -0.775 -4.387", "Rh 0.000 -1.549 4.387", "Rh 1.342 -0.775 -4.387", "Rh -1.342 0.775 4.387", "Rh 0.000 1.549 -4.387", "Rh -4.031 -0.780 2.190", "Rh 2.691 3.101 -2.190", "Rh -2.691 -3.101 2.190", "Rh 4.031 0.780 -2.190", "Rh -1.340 -3.881 -2.190"]}, "run_times": ["r²SCAN relaxation of the perfect crystal, in the DFT code (1 atoms): 13 s on 8 vCPUs (AMD EPYC).", "r²SCAN relaxation of a fault, with single points of it and of the perfect crystal, in the DFT code (16 atoms): 461 s on 16 vCPUs (AMD EPYC).", "a search of a guest's sites and forms on the learned potential PET-MAD (192 atoms): 73 s on 16 vCPUs (Intel Xeon).", "r²SCAN runs of the wide cell without a guest, in the DFT code, 2 runs (192 atoms): 181 to 958 s each on 16 vCPUs (AMD EPYC, Intel Xeon).", "r²SCAN relaxation and single point of a guest at one site, in the DFT code, 5 runs (192 atoms): 1,397 to 2,325 s each on 32 vCPUs (AMD EPYC, Intel Xeon).", "PBEsol search for the perfect crystal's volume, in the DFT code (1 atoms): 7 s on 8 vCPUs (AMD EPYC).", "PBEsol single points on r²SCAN's structures, in the DFT code, 3 runs (192 atoms): 926 to 2,341 s each on 16 vCPUs (Intel Xeon, Intel Xeon 6975P-C, Intel Xeon Platinum 8259CL).", "RPBE search for the perfect crystal's volume, in the DFT code (1 atoms): 8 s on 8 vCPUs (AMD EPYC).", "RPBE single points on r²SCAN's structures, in the DFT code, 3 runs (192 atoms): 646 to 2,020 s each on 16 vCPUs (AMD EPYC 9755, AMD EPYC 9R45, Intel Xeon 6975P-C)."]}